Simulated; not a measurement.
{"series": "Core levels after adsorption of pyridine on Ru(0001)", "what_changes": "how the surface is ended", "about": "These values are gathered from the members' own records, and the series may have further members that aren't given here. A pair of members is compared in the methods that have both. The methods disagree on it if two put it in opposite orders, each by more than any stated margin, and it's otherwise too close to tell if one is within that margin. Signs are counted likewise. A percentage is null where the mean size is within the margin. Agreement between methods doesn't show that they're right.", "quantities": [{"quantity": "N 1s binding energy from the Fermi level, in eV", "methods_and_checks": ["Plane-wave PAW DFT in VASP 6.6.1, as the difference of total energies with and without a core hole, corrected on a surface for the hole's periodic images. Each functional takes the same structure, which r²SCAN+rVV10 in our DFT code relaxed, mostly from a learned potential's proposal. Each element's binding energies are tied to one measured line, so the functionals' agreement on their size shows little, and it's their changes between members that test them. The runs have a frozen core, and on our test molecules r²SCAN's 2p shifts of Al, Si, P and S were on average 6 to 7% larger than all-electron PySCF's, by up to 0.6 eV, and some metals' were off by as large a share or more. A small shift whose initial- and final-state parts nearly cancel can be off by a larger one. A member with unlike atoms of an element gives the sort that its note names. Unless the quantity names an element, that atom can be of another element from one member to the next, as the one that binds comes first. Outside metals each face has its own zero, its vacuum level, so a change of binding energy between faces includes that of their potentials, and spectra wouldn't show it as it stands. Members can differ in their site and coverage, and their own records have the known errors."], "members": [{"member": "bare Ru(0001)", "note": "1s of N in pyridine, bonded to 2 C, and to Ru of the surface; its sort is unchecked against measurements", "r²SCAN": 398.11, "RPBE": 398.11, "PBEsol": 398.25}, {"member": "Ru(0001), with a quarter layer of O in hcp hollows (2×2)", "note": "1s of N in pyridine, bonded to 2 C, and to Ru of the surface; its sort is unchecked against measurements", "r²SCAN": 399.23, "RPBE": 399.16, "PBEsol": 399.31}], "agreement": {"margin": 0.1, "all methods": {"on_each_member's_sign": {"agree": 2, "disagree": 0}, "on_each_pair's_order": {"agree": 1, "disagree": 0}}, "RPBE against r²SCAN": {"on_each_member's_sign": {"agree": 2, "disagree": 0}, "on_each_pair's_order": {"agree": 1, "disagree": 0}, "mean_difference": -0.035, "mean_absolute_difference_as_percent_of_the_mean_size": 0.0, "mean_absolute_difference_in_changes_between_members_as_percent_of_their_mean_size": 6.2}, "PBEsol against r²SCAN": {"on_each_member's_sign": {"agree": 2, "disagree": 0}, "on_each_pair's_order": {"agree": 1, "disagree": 0}, "mean_difference": 0.11, "mean_absolute_difference_as_percent_of_the_mean_size": 0.0, "mean_absolute_difference_in_changes_between_members_as_percent_of_their_mean_size": 5.4}}}, {"quantity": "shift from free pyridine's N bonded to 2 C, in eV", "methods_and_checks": ["Plane-wave PAW DFT in VASP 6.6.1, as the difference of total energies with and without a core hole, corrected on a surface for the hole's periodic images. Each functional takes the same structure, which r²SCAN+rVV10 in our DFT code relaxed, mostly from a learned potential's proposal. Each element's binding energies are tied to one measured line, so the functionals' agreement on their size shows little, and it's their changes between members that test them. The runs have a frozen core, and on our test molecules r²SCAN's 2p shifts of Al, Si, P and S were on average 6 to 7% larger than all-electron PySCF's, by up to 0.6 eV, and some metals' were off by as large a share or more. A small shift whose initial- and final-state parts nearly cancel can be off by a larger one. A member with unlike atoms of an element gives the sort that its note names. Unless the quantity names an element, that atom can be of another element from one member to the next, as the one that binds comes first. Outside metals each face has its own zero, its vacuum level, so a change of binding energy between faces includes that of their potentials, and spectra wouldn't show it as it stands. Members can differ in their site and coverage, and their own records have the known errors."], "members": [{"member": "bare Ru(0001)", "note": "1s of N in pyridine, bonded to 2 C, and to Ru of the surface; counted from free pyridine's N bonded to 2 C; its sort is unchecked against measurements", "r²SCAN": -1.42, "RPBE": -1.5, "PBEsol": -1.26}, {"member": "Ru(0001), with a quarter layer of O in hcp hollows (2×2)", "note": "1s of N in pyridine, bonded to 2 C, and to Ru of the surface; counted from free pyridine's N bonded to 2 C; its sort is unchecked against measurements", "r²SCAN": -0.14, "RPBE": -0.3, "PBEsol": -0.07}], "agreement": {"margin": 0.1, "all methods": {"on_each_member's_sign": {"agree": 1, "disagree": 0, "too_close_to_tell": 1}, "on_each_pair's_order": {"agree": 1, "disagree": 0}}, "RPBE against r²SCAN": {"on_each_member's_sign": {"agree": 2, "disagree": 0}, "on_each_pair's_order": {"agree": 1, "disagree": 0}, "mean_difference": -0.12, "mean_absolute_difference_as_percent_of_the_mean_size": 15.4, "mean_absolute_difference_in_changes_between_members_as_percent_of_their_mean_size": 6.2}, "PBEsol against r²SCAN": {"on_each_member's_sign": {"agree": 1, "disagree": 0, "too_close_to_tell": 1}, "on_each_pair's_order": {"agree": 1, "disagree": 0}, "mean_difference": 0.115, "mean_absolute_difference_as_percent_of_the_mean_size": 14.7, "mean_absolute_difference_in_changes_between_members_as_percent_of_their_mean_size": 7.0}}}, {"quantity": "C 1s binding energy from the Fermi level, in eV", "methods_and_checks": ["Plane-wave PAW DFT in VASP 6.6.1, as the difference of total energies with and without a core hole, corrected on a surface for the hole's periodic images. Each functional takes the same structure, which r²SCAN+rVV10 in our DFT code relaxed, mostly from a learned potential's proposal. Each element's binding energies are tied to one measured line, so the functionals' agreement on their size shows little, and it's their changes between members that test them. The runs have a frozen core, and on our test molecules r²SCAN's 2p shifts of Al, Si, P and S were on average 6 to 7% larger than all-electron PySCF's, by up to 0.6 eV, and some metals' were off by as large a share or more. A small shift whose initial- and final-state parts nearly cancel can be off by a larger one. A member with unlike atoms of an element gives the sort that its note names. Unless the quantity names an element, that atom can be of another element from one member to the next, as the one that binds comes first. Outside metals each face has its own zero, its vacuum level, so a change of binding energy between faces includes that of their potentials, and spectra wouldn't show it as it stands. Members can differ in their site and coverage, and their own records have the known errors."], "members": [{"member": "bare Ru(0001)", "note": "1s of C in pyridine, bonded to H, N and C, and to Ru of the surface; its sort is unchecked against measurements", "r²SCAN": 285.1, "RPBE": 285.06, "PBEsol": 285.16}, {"member": "Ru(0001), with a quarter layer of O in hcp hollows (2×2)", "note": "1s of C in pyridine, bonded to H, N and C; its sort is unchecked against measurements", "r²SCAN": 285.01, "RPBE": 284.92, "PBEsol": 284.99}], "agreement": {"margin": 0.1, "all methods": {"on_each_member's_sign": {"agree": 2, "disagree": 0}, "on_each_pair's_order": {"agree": 0, "disagree": 0, "too_close_to_tell": 1}}, "RPBE against r²SCAN": {"on_each_member's_sign": {"agree": 2, "disagree": 0}, "on_each_pair's_order": {"agree": 0, "disagree": 0, "too_close_to_tell": 1}, "mean_difference": -0.065, "mean_absolute_difference_as_percent_of_the_mean_size": 0.0, "mean_absolute_difference_in_changes_between_members_as_percent_of_their_mean_size": null}, "PBEsol against r²SCAN": {"on_each_member's_sign": {"agree": 2, "disagree": 0}, "on_each_pair's_order": {"agree": 0, "disagree": 0, "too_close_to_tell": 1}, "mean_difference": 0.02, "mean_absolute_difference_as_percent_of_the_mean_size": 0.0, "mean_absolute_difference_in_changes_between_members_as_percent_of_their_mean_size": null}}}, {"quantity": "shift from free pyridine's C bonded to H, N and C, in eV", "methods_and_checks": ["Plane-wave PAW DFT in VASP 6.6.1, as the difference of total energies with and without a core hole, corrected on a surface for the hole's periodic images. Each functional takes the same structure, which r²SCAN+rVV10 in our DFT code relaxed, mostly from a learned potential's proposal. Each element's binding energies are tied to one measured line, so the functionals' agreement on their size shows little, and it's their changes between members that test them. The runs have a frozen core, and on our test molecules r²SCAN's 2p shifts of Al, Si, P and S were on average 6 to 7% larger than all-electron PySCF's, by up to 0.6 eV, and some metals' were off by as large a share or more. A small shift whose initial- and final-state parts nearly cancel can be off by a larger one. A member with unlike atoms of an element gives the sort that its note names. Unless the quantity names an element, that atom can be of another element from one member to the next, as the one that binds comes first. Outside metals each face has its own zero, its vacuum level, so a change of binding energy between faces includes that of their potentials, and spectra wouldn't show it as it stands. Members can differ in their site and coverage, and their own records have the known errors."], "members": [{"member": "bare Ru(0001)", "note": "1s of C in pyridine, bonded to H, N and C, and to Ru of the surface; counted from free pyridine's C bonded to H, N and C; its sort is unchecked against measurements", "r²SCAN": -1.19, "RPBE": -1.29, "PBEsol": -1.06}, {"member": "Ru(0001), with a quarter layer of O in hcp hollows (2×2)", "note": "1s of C in pyridine, bonded to H, N and C; counted from free pyridine's C bonded to H, N and C; its sort is unchecked against measurements", "r²SCAN": -1.11, "RPBE": -1.28, "PBEsol": -1.1}], "agreement": {"margin": 0.1, "all methods": {"on_each_member's_sign": {"agree": 2, "disagree": 0}, "on_each_pair's_order": {"agree": 0, "disagree": 0, "too_close_to_tell": 1}}, "RPBE against r²SCAN": {"on_each_member's_sign": {"agree": 2, "disagree": 0}, "on_each_pair's_order": {"agree": 0, "disagree": 0, "too_close_to_tell": 1}, "mean_difference": -0.135, "mean_absolute_difference_as_percent_of_the_mean_size": 11.7, "mean_absolute_difference_in_changes_between_members_as_percent_of_their_mean_size": null}, "PBEsol against r²SCAN": {"on_each_member's_sign": {"agree": 2, "disagree": 0}, "on_each_pair's_order": {"agree": 0, "disagree": 0, "too_close_to_tell": 1}, "mean_difference": 0.07, "mean_absolute_difference_as_percent_of_the_mean_size": 6.1, "mean_absolute_difference_in_changes_between_members_as_percent_of_their_mean_size": null}}}, {"quantity": "shift from free pyridine's C bonded to H and 2 C, in eV", "methods_and_checks": ["Plane-wave PAW DFT in VASP 6.6.1, as the difference of total energies with and without a core hole, corrected on a surface for the hole's periodic images. Each functional takes the same structure, which r²SCAN+rVV10 in our DFT code relaxed, mostly from a learned potential's proposal. Each element's binding energies are tied to one measured line, so the functionals' agreement on their size shows little, and it's their changes between members that test them. The runs have a frozen core, and on our test molecules r²SCAN's 2p shifts of Al, Si, P and S were on average 6 to 7% larger than all-electron PySCF's, by up to 0.6 eV, and some metals' were off by as large a share or more. A small shift whose initial- and final-state parts nearly cancel can be off by a larger one. A member with unlike atoms of an element gives the sort that its note names. Unless the quantity names an element, that atom can be of another element from one member to the next, as the one that binds comes first. Outside metals each face has its own zero, its vacuum level, so a change of binding energy between faces includes that of their potentials, and spectra wouldn't show it as it stands. Members can differ in their site and coverage, and their own records have the known errors."], "members": [{"member": "bare Ru(0001)", "note": "1s of C in pyridine, bonded to H and 2 C, and to Ru of the surface; counted from free pyridine's C bonded to H and 2 C (the mean of 2 such atoms, at 290.70 eV in r²SCAN); its sort is unchecked against measurements", "r²SCAN": -1.41, "RPBE": -1.51, "PBEsol": -1.31}, {"member": "Ru(0001), with a quarter layer of O in hcp hollows (2×2)", "note": "1s of C in pyridine, bonded to H and 2 C; counted from free pyridine's C bonded to H and 2 C (the one at 290.70 eV in r²SCAN, 1.39 and 1.39 Å from its heavy neighbours); its sort is unchecked against measurements. Of its like atoms that share a line, only the one with the hole gives the shift. They differ in the gas, so a step to another member can include a change of atom.", "r²SCAN": -0.75, "RPBE": -0.92, "PBEsol": -0.79}], "agreement": {"margin": 0.1, "all methods": {"on_each_member's_sign": {"agree": 2, "disagree": 0}, "on_each_pair's_order": {"agree": 1, "disagree": 0}}, "RPBE against r²SCAN": {"on_each_member's_sign": {"agree": 2, "disagree": 0}, "on_each_pair's_order": {"agree": 1, "disagree": 0}, "mean_difference": -0.135, "mean_absolute_difference_as_percent_of_the_mean_size": 12.5, "mean_absolute_difference_in_changes_between_members_as_percent_of_their_mean_size": 10.6}, "PBEsol against r²SCAN": {"on_each_member's_sign": {"agree": 2, "disagree": 0}, "on_each_pair's_order": {"agree": 1, "disagree": 0}, "mean_difference": 0.03, "mean_absolute_difference_as_percent_of_the_mean_size": 6.5, "mean_absolute_difference_in_changes_between_members_as_percent_of_their_mean_size": 21.2}}}, {"quantity": "shift from the substrate's own line, of a surface atom that the species has changed, in eV", "methods_and_checks": ["Plane-wave PAW DFT in VASP 6.6.1, as the difference of total energies with and without a core hole, corrected on a surface for the hole's periodic images. Each functional takes the same structure, which r²SCAN+rVV10 in our DFT code relaxed, mostly from a learned potential's proposal. Each element's binding energies are tied to one measured line, so the functionals' agreement on their size shows little, and it's their changes between members that test them. The runs have a frozen core, and on our test molecules r²SCAN's 2p shifts of Al, Si, P and S were on average 6 to 7% larger than all-electron PySCF's, by up to 0.6 eV, and some metals' were off by as large a share or more. A small shift whose initial- and final-state parts nearly cancel can be off by a larger one. A member with unlike atoms of an element gives the sort that its note names. Unless the quantity names an element, that atom can be of another element from one member to the next, as the one that binds comes first. Outside metals each face has its own zero, its vacuum level, so a change of binding energy between faces includes that of their potentials, and spectra wouldn't show it as it stands. Members can differ in their site and coverage, and their own records have the known errors."], "members": [{"member": "bare Ru(0001)", "note": "3d5/2 of surface Ru bonded to 9 Ru, and to N of the species; its sort is unchecked against measurements", "r²SCAN": -0.15, "RPBE": -0.13, "PBEsol": -0.11}, {"member": "Ru(0001), with a quarter layer of O in hcp hollows (2×2)", "note": "3d5/2 of surface Ru bonded to 9 Ru, and to N of the species; its sort is unchecked against measurements", "r²SCAN": -0.31, "RPBE": -0.29, "PBEsol": -0.26}], "agreement": {"margin": 0.1, "all methods": {"on_each_member's_sign": {"agree": 2, "disagree": 0}, "on_each_pair's_order": {"agree": 1, "disagree": 0}}, "RPBE against r²SCAN": {"on_each_member's_sign": {"agree": 2, "disagree": 0}, "on_each_pair's_order": {"agree": 1, "disagree": 0}, "mean_difference": 0.02, "mean_absolute_difference_as_percent_of_the_mean_size": 8.7, "mean_absolute_difference_in_changes_between_members_as_percent_of_their_mean_size": 0.0}, "PBEsol against r²SCAN": {"on_each_member's_sign": {"agree": 2, "disagree": 0}, "on_each_pair's_order": {"agree": 1, "disagree": 0}, "mean_difference": 0.045, "mean_absolute_difference_as_percent_of_the_mean_size": 19.6, "mean_absolute_difference_in_changes_between_members_as_percent_of_their_mean_size": 6.2}}}]}